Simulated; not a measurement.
{"formula": "ZrMnNi", "space_group": "Imma", "property": "relaxed structure and formation energy", "method": {"name": "r²SCAN", "program": "dft", "known_error": "On magnetic metals in our tests, it missed measured formation enthalpies by 0.08 eV per atom and volumes by 2% on average. Its competing phases and elements may have used any of our builds. Put on one zero, their energies agreed within 0.13 meV per atom in nine of ten, but about one magnetic run in fifty ended in another state."}, "notes": ["A learned potential took the relaxation's first steps, and DFT finished it. No distortion of lower symmetry was looked for, except any that an order of spins or orbitals brings, so the crystal may be unstable against one.", "The hull is built from a list of measured and predicted phases of these elements, in the same method. Most of those were relaxed by a learned potential and then loosely by DFT, which in a few left the potential's cell as it was.", "In our tests the cohesive energies of 22 transition metals missed by 0.4 eV per atom on average, and a compound carries its elements' errors in proportion.", "The states at the Fermi level are averaged over about 0.1 eV.", "The relaxed crystal is itself among the listed phases, one from the Materials Project.", "r²SCAN can give a metal moments that are too large, or that the real one lacks, and can choose the wrong order.", "r²SCAN's large moments on Mn made several metals' volumes over 5% too large in our tests."], "caution": "Some of these results are doubtful; see the notes after them.", "values": {"formation_energy_eV_per_atom": -0.32, "energy_above_hull_meV_per_atom": 5, "cohesive_energy_eV_per_atom": 4.84, "band_gap_eV": 0.0, "states_at_fermi_level_per_eV_per_atom": 0.73, "unenhanced_sommerfeld_coefficient_mJ_per_K2_per_mol_of_atoms": 1.72, "density_g_per_cm3": 7.44, "volume_Å3_per_atom": 15.24, "magnetic_order": "ferrimagnetic", "kind_of_order_is_decided_in_this_method": true, "net_moment_μB_per_formula_unit": 2.7, "dimensions_of_bonding": 3, "is_polar": false, "nearest_neighbours_Å": {"Mn–Ni": 2.52, "Zr–Ni": 2.91}, "neighbours": {"Zr": "6 Ni (2 at 2.91 and 4 at 3.01 Å), 6 Mn (2 at 2.94 and 4 at 2.97 Å) and 4 Zr (2 at 3.09 and 2 at 3.10 Å)", "Mn": "4 Ni at 2.52 Å, 2 Mn at 2.58 Å and 6 Zr (2 at 2.94 and 4 at 2.97 Å) [icosahedron]", "Ni": "4 Mn at 2.52 Å, 2 Ni at 2.53 Å and 6 Zr (2 at 2.91 and 4 at 3.01 Å) [icosahedron]"}, "lowest_mixture_of_other_formulas": [{"formula": "ZrNi", "space_group": "Cmcm", "share_of_atoms": 0.444, "formation_energy_eV_per_atom": -0.456, "structure_is_from": "the Materials Project"}, {"formula": "ZrMn2", "space_group": "P6_3/mmc", "share_of_atoms": 0.333, "formation_energy_eV_per_atom": -0.171, "structure_is_from": "the Materials Project"}, {"formula": "MnNi", "space_group": "Pm-3m", "share_of_atoms": 0.222, "formation_energy_eV_per_atom": -0.292, "structure_is_from": "the Materials Project"}], "energy_above_that_mixture_meV_per_atom": 5}, "structure": {"cell": {"a": 5.054, "b": 5.158, "c": 7.013}, "sites": [["Zr", "4e", 0, 0.25, 0.6232], ["Mn", "4a", 0, 0, 0], ["Ni", "4c", 0.25, 0.25, 0.25]], "relaxed_in": "r²SCAN", "before_relaxation": {"source": "a calculated one from the Alexandria database", "space_group": "Imma", "cell": {"a": 5.015, "b": 5.035, "c": 7.057}, "sites": [["Zr", "4e", 0, 0.25, 0.6269], ["Mn", "4a", 0, 0, 0], ["Ni", "4c", 0.25, 0.25, 0.25]]}}, "notes_on_the_results": {"notes": ["The formation energy is relative to ω-Zr (lower in r²SCAN than its usual form), antiferromagnetic δ-Mn (lower in r²SCAN than its usual form) and ferromagnetic fcc Ni.", "Learned potentials relaxed some other structures of this formula and put them higher, and DFT didn't calculate them, so one may still be lower. The nearest is in space group Amm2, and is estimated to lie about 20 meV per atom higher."]}, "run_times": {"relaxation_and_ground_state": ["The learned potential PET-OMat, first guess at the structure, which DFT may not use (6 atoms): 10 s on 4 vCPUs (AMD EPYC).", "r²SCAN single point (6 atoms, 5×5×5 k-mesh, spin-polarised): 26 s on 4 vCPUs (Intel Xeon).", "r²SCAN relaxation, 6 runs (spin-polarised): from 15 s (6 atoms, 432 k-points, 6 steps) to 2.6 min (24 atoms, 120 k-points, 6 steps) on 16 vCPUs, summing to 5.3 min.", "r²SCAN single point, 8 runs (spin-polarised): from 14 s (6 atoms, 384 k-points, light settings) to 49 s (12 atoms, 192 k-points, light settings) on 4 vCPUs (Intel Xeon), summing to 3.7 min.", "r²SCAN single point, 10 runs (spin-polarised): from 14 s (12 atoms, 192 k-points, light settings) to 2.6 min (24 atoms, 240 k-points) on 16 vCPUs, summing to 8.0 min.", "r²SCAN single point with band energies (6 atoms, 10×10×10 k-mesh, bands at 371 k-points, spin-polarised): 15 s on 16 vCPUs (Intel Xeon).", "Together these used 3.9 vCPU-hours."]}}